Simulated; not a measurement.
{"film": "amorphous In–Ga–Zn oxide (In:Ga:Zn = 4:1:1)", "defect": "none", "method": "Plane-wave PAW DFT in VASP 6.6.1, with the potentials In_d, Ga_d_GW, Zn, O and H, at 450 eV, in a periodic amorphous cell of about 72 metal atoms, made self-consistent at the one k-point (¼, ¼, ¼). Each run begins with a rough one in PBEsol, which in a charged cell gives a BRMIX warning, as it starts from neutral atoms. Every run is a single point at a structure that r²SCAN relaxed in our DFT code, in a cell that a learned potential had quenched. r²SCAN and LAK are meta-GGAs, and HSE06 is a screened hybrid. A quadrupole coupling, as NMR sees it, is C_Q = eQV_zz/h, where V_zz is the largest principal value in size of the electric field gradient at the nucleus, with the atoms at rest and no spin. η is that tensor's asymmetry, from 0 to 1, and near 1 the sign of C_Q means little. Q is 2.85783 for ²H, −25.58 for ¹⁷O, 772 for ¹¹⁵In, 107 for ⁷¹Ga and 122 for ⁶⁷Zn, in mb (Pyykkö, Mol. Phys. 116, 1328, 2018), the last good to 8%. The cores are frozen, so their polarisation is left out. Semicore r²SCAN frees the s and p shells under the metals' d shells, with their _sv_GW potentials at 520 eV. In, Ga and Zn count as bonded to O within 2.65, 2.35 and 2.5 Å, and to H within 2.45, 2.2 and 2.25, and H to O within 1.3.", "film's_making": "The film is modelled by 7 cubic, periodic and stoichiometric cells of 174 atoms, with no surface and no hydrogen of their own. A learned potential cooled each from a melt, at 10 K/ps from 1,900 to 700 K, at no pressure. 1 more of this film's cells was dropped for beginning to crystallise. r²SCAN relaxed the cells to zero pressure, though a cube keeps a shear stress of about 1 GPa, and aged them: it put a vacancy (neutral, and +2) or a proton at each O, or a hydride beside each metal atom, relaxed, undid that and relaxed again, and kept any form that was over 0.04 eV lower with no O–O or metal–metal bond. A wider search can still find lower ones. A sputtered or ALD film isn't made so, and its structure may differ.", "known_errors": "Against PySCF's r²SCAN with all electrons in 11 small molecules, the gradients at In, Ga and Zn were on average 10 to 12% too small with the usual potentials, and 2 to 4% with semicore ones, which free the next s and p shells. With either they were about 4% too small at O, and 3% too large at H. In four cells of amorphous InGaZnO₄, semicore potentials raised In's by 10%, Ga's by 9% and Zn's by 4%. No value here is corrected for that. In five defects' cells with the usual potentials, a cutoff of 600 eV or four k-points moved an element's in r²SCAN by under 1% on average. No larger cell was tried, and no second code has repeated a film.", "lab_check": "Against seven measured couplings of Zn, Ga and O in crystalline oxides and hydroxides, r²SCAN's median miss was 20%, which misses our bar of 15%, LAK's 20% and HSE06's 18%. r²SCAN's were 20 to 26% too small at three Ga, 43% at the one Zn, and up to 17% too large at three O. With semicore potentials, which we tried afterwards, its median miss was 18%. We found none at In or H, or in a film.", "series": "Quadrupole couplings: perfect cells of amorphous In–Ga–Zn oxide (In:Ga:Zn = 4:1:1)", "cell": {"name": "cell 1", "atoms": "In48 Ga12 Zn12 O102", "side_Å": 13.16, "film's_density_g/cm³": 6.37}, "¹¹⁵In": {"columns": "the atom (and its neighbours), its shortest and longest bonds in Å, C_Q in MHz in r²SCAN, LAK, HSE06 and semicore r²SCAN, and η in r²SCAN", "rows": ["0 (5 O) 2.06 2.24 282 277 298 315 0.23", "1 (6 O) 2.09 2.25 -166 -164 -175 -166 0.41", "2 (5 O) 2.07 2.25 -217 -215 -228 -232 0.61", "3 (5 O) 2.05 2.23 307 303 324 337 0.92", "4 (6 O) 2.07 2.28 120 119 127 134 0.81", "5 (6 O) 2.13 2.41 146 145 153 161 0.95", "6 (6 O) 2.07 2.39 184 183 194 -198 0.99", "7 (5 O) 2.06 2.21 -251 -248 -265 -279 0.35", "8 (6 O) 2.06 2.41 317 315 334 337 0.76", "9 (4 O) 2.03 2.08 127 125 133 141 0.40", "10 (5 O) 2.08 2.28 -153 -152 -162 -170 0.58", "11 (6 O) 2.08 2.30 -194 -193 -205 -209 0.46", "12 (5 O) 2.13 2.17 212 209 222 243 0.39", "13 (5 O) 2.07 2.17 83 83 90 100 0.37", "14 (6 O) 2.15 2.30 160 158 166 171 0.84", "15 (6 O) 2.15 2.31 -164 -162 -174 -182 0.72", "16 (6 O) 2.06 2.53 -139 -136 -145 -144 0.63", "17 (5 O) 2.01 2.25 -329 -326 -349 358 0.94", "18 (6 O) 2.07 2.31 -202 -200 -212 -214 0.74", "19 (5 O) 2.05 2.31 229 227 241 253 0.69", "20 (4 O) 2.04 2.13 -256 -253 -275 -285 0.79", "21 (6 O) 2.11 2.24 126 125 132 138 0.34", "22 (5 O) 2.04 2.26 226 224 236 252 0.72", "23 (5 O) 2.06 2.19 230 228 241 250 0.57", "24 (5 O) 2.05 2.30 113 113 122 116 0.29", "25 (6 O) 2.08 2.33 -187 -186 -194 -194 0.57", "26 (6 O) 2.11 2.47 -182 -180 -194 -198 0.45", "27 (6 O) 2.06 2.44 -244 -244 -258 -263 0.27", "28 (5 O) 2.06 2.19 -143 -142 -151 -149 0.69", "29 (5 O) 2.08 2.25 -87 -86 -92 99 0.99", "30 (6 O) 2.06 2.54 -206 -205 -215 -209 0.22", "31 (5 O) 2.02 2.29 -242 -241 -256 -266 0.85", "32 (6 O) 2.11 2.34 189 187 -199 210 0.99", "33 (6 O) 2.13 2.26 -165 -163 -172 -172 0.31", "34 (6 O) 2.13 2.47 169 167 180 191 0.95", "35 (5 O) 2.08 2.23 266 263 278 293 0.36", "36 (5 O) 2.09 2.21 125 123 132 136 0.36", "37 (5 O) 2.08 2.18 175 173 183 186 0.93", "38 (5 O) 2.08 2.24 282 279 296 318 0.45", "39 (4 O) 2.02 2.12 210 208 218 219 0.76", "40 (5 O) 2.07 2.27 230 226 241 254 0.59", "41 (6 O) 2.06 2.48 306 304 321 321 0.20", "42 (6 O) 2.07 2.43 258 255 272 275 0.88", "43 (5 O) 2.06 2.27 137 135 143 150 0.90", "44 (5 O) 2.04 2.21 125 124 131 143 0.78", "45 (5 O) 2.09 2.16 177 174 186 190 0.57", "46 (5 O) 2.04 2.16 158 154 166 170 0.74", "47 (6 O) 2.10 2.33 161 161 170 179 1.00"], "mean_size_of_C_Q_MHz": {"all": {"r²SCAN": 195, "LAK": 193, "HSE06": 205, "semicore r²SCAN": 212}, "the 3 with 4 O": {"r²SCAN": 198, "LAK": 195, "HSE06": 209, "semicore r²SCAN": 215}, "the 24 with 5 O": {"r²SCAN": 199, "LAK": 197, "HSE06": 210, "semicore r²SCAN": 219}, "the 21 with 6 O": {"r²SCAN": 190, "LAK": 188, "HSE06": 200, "semicore r²SCAN": 203}}}, "⁷¹Ga": {"columns": "the atom (and its neighbours), its shortest and longest bonds in Å, C_Q in MHz in r²SCAN, LAK, HSE06 and semicore r²SCAN, and η in r²SCAN", "rows": ["48 (4 O) 1.80 1.89 20.1 20.1 21.0 21.8 0.68", "49 (4 O) 1.80 1.91 24.3 24.4 25.1 26.1 0.36", "50 (4 O) 1.83 1.86 -8.2 -8.2 -8.5 -9.2 0.95", "51 (5 O) 1.86 2.20 23.0 23.2 23.7 24.6 0.56", "52 (4 O) 1.87 1.98 -27.2 -27.5 -28.3 -30.0 0.35", "53 (5 O) 1.85 2.30 -17.8 -18.0 -18.5 -19.1 0.95", "54 (5 O) 1.87 2.06 11.6 11.5 11.9 13.3 0.85", "55 (5 O) 1.88 2.07 8.6 8.6 8.9 9.5 0.99", "56 (5 O) 1.93 1.99 16.8 16.9 17.4 18.8 0.55", "57 (4 O) 1.83 1.88 -12.9 -12.9 -13.4 -14.2 0.26", "58 (5 O) 1.93 2.00 26.2 26.6 27.0 28.7 0.39", "59 (4 O) 1.79 1.87 12.9 13.0 13.5 13.7 0.47"], "mean_size_of_C_Q_MHz": {"all": {"r²SCAN": 17.5, "LAK": 17.6, "HSE06": 18.1, "semicore r²SCAN": 19.1}, "the 6 with 4 O": {"r²SCAN": 17.6, "LAK": 17.7, "HSE06": 18.3, "semicore r²SCAN": 19.2}, "the 6 with 5 O": {"r²SCAN": 17.3, "LAK": 17.5, "HSE06": 17.9, "semicore r²SCAN": 19.0}}}, "⁶⁷Zn": {"columns": "the atom (and its neighbours), its shortest and longest bonds in Å, C_Q in MHz in r²SCAN, LAK, HSE06 and semicore r²SCAN, and η in r²SCAN", "rows": ["60 (4 O) 1.97 2.02 -10.3 -10.6 -10.6 -11.9 0.69", "61 (4 O) 1.93 2.14 24.7 25.3 25.3 25.0 0.23", "62 (4 O) 1.87 2.19 29.1 29.8 29.4 30.6 0.81", "63 (4 O) 1.87 2.11 -31.0 -31.3 -32.8 -32.6 0.69", "64 (4 O) 1.92 2.04 -16.8 -17.0 -17.5 -18.0 0.58", "65 (4 O) 1.90 2.39 33.0 33.7 33.5 34.6 0.84", "66 (4 O) 1.89 2.06 -20.4 20.7 -21.3 21.1 0.99", "67 (5 O) 1.94 2.28 -32.5 -33.0 -33.9 -33.8 0.45", "68 (6 O) 2.05 2.33 10.4 10.7 10.6 11.4 0.80", "69 (4 O) 1.92 2.01 -15.7 -15.9 -16.3 -15.7 0.90", "70 (5 O) 1.93 2.31 -20.3 -20.7 -21.2 -21.3 0.32", "71 (4 O) 1.91 2.06 -23.9 -24.2 -24.7 24.6 0.98"], "mean_size_of_C_Q_MHz": {"all": {"r²SCAN": 22.3, "LAK": 22.7, "HSE06": 23.1, "semicore r²SCAN": 23.4}, "the 9 with 4 O": {"r²SCAN": 22.8, "LAK": 23.1, "HSE06": 23.5, "semicore r²SCAN": 23.8}}}, "¹⁷O": {"columns": "the atom (and its neighbours), its shortest and longest bonds in Å, C_Q in MHz in r²SCAN, LAK, HSE06 and semicore r²SCAN, and η in r²SCAN", "rows": ["72 (In2Ga) 1.90 2.13 4.73 4.41 4.96 4.74 0.20", "73 (In2Ga) 1.93 2.14 -3.74 -3.61 -3.86 -3.74 0.85", "74 (InGa2) 1.88 2.30 3.99 3.71 4.17 4.00 0.38", "75 (In2Ga2) 1.91 2.39 4.50 4.30 4.56 4.50 0.35", "76 (In2Zn2) 1.99 2.25 -1.55 -1.46 -1.62 -1.55 0.97", "77 (In2Zn2) 1.93 2.29 -2.11 -2.02 -2.20 -2.10 0.20", "78 (In3) 2.04 2.08 4.94 4.45 5.25 4.93 0.48", "79 (InGaZn) 1.87 2.12 4.01 3.86 4.14 4.02 0.83", "80 (InGaZn) 1.83 2.12 4.61 4.29 4.83 4.60 0.47", "81 (In3Zn) 1.97 2.43 1.50 1.44 1.55 1.47 0.44", "82 (In4) 2.12 2.31 2.76 2.65 2.83 2.74 0.52", "83 (In4) 2.15 2.22 -1.87 -1.78 -1.95 -1.85 0.52", "84 (In3) 2.07 2.11 5.06 4.59 5.41 5.06 0.29", "85 (In4) 2.17 2.53 5.53 5.16 5.83 5.53 0.18", "86 (In3Zn) 2.04 2.19 -2.07 -2.01 -2.10 -2.05 0.39", "87 (In2Zn) 1.87 2.14 5.06 4.65 5.30 5.07 0.42", "88 (In2Ga) 1.86 2.13 3.37 3.14 3.48 3.37 0.10", "89 (In4) 2.12 2.30 1.44 1.34 1.55 1.43 0.60", "90 (In2GaZn) 1.87 2.25 -1.60 -1.53 -1.60 -1.59 0.53", "91 (InZn3) 1.97 2.14 1.89 1.83 1.95 1.88 0.53", "92 (In3) 2.06 2.09 3.37 3.03 3.63 3.37 0.42", "93 (In2Zn2) 2.04 2.28 1.76 1.65 1.90 1.76 0.60", "94 (In3Zn) 2.05 2.25 0.98 0.82 1.14 0.99 0.50", "95 (In3Zn) 2.01 2.41 1.55 1.40 1.67 1.54 0.88", "96 (In3Ga) 2.05 2.29 -1.76 -1.67 -1.81 -1.76 0.82", "97 (In4) 2.14 2.47 2.31 2.08 2.50 2.30 0.86", "98 (In4) 2.12 2.20 -1.39 -1.34 -1.46 -1.37 0.66", "99 (In2Ga) 1.93 2.15 2.96 2.66 3.22 2.97 0.70", "100 (In3) 2.06 2.09 5.48 5.00 5.81 5.47 0.17", "101 (In3) 2.02 2.20 5.53 5.15 5.77 5.52 0.18", "102 (In3Ga) 1.88 2.41 -3.37 -3.29 -3.45 -3.36 0.84", "103 (In4) 2.13 2.27 -2.09 -1.93 -2.18 -2.09 0.09", "104 (In3Zn) 1.87 2.44 2.59 2.42 2.70 2.60 0.54", "105 (In3) 2.10 2.15 5.61 5.23 5.88 5.59 0.32", "106 (In3) 2.06 2.11 4.76 4.31 5.07 4.75 0.34", "107 (In3) 2.09 2.16 2.69 2.47 2.79 2.69 0.52", "108 (In3Zn) 2.00 2.29 -2.12 -1.96 -2.29 -2.11 0.84", "109 (InGaZn) 1.80 2.13 4.67 4.34 4.88 4.67 0.30", "110 (In4) 2.10 2.31 -2.15 -1.98 -2.29 -2.13 0.55", "111 (In3) 2.03 2.13 4.47 4.15 4.72 4.46 0.55", "112 (In3) 2.02 2.23 5.60 5.19 5.88 5.59 0.32", "113 (InGa2Zn) 1.87 2.23 3.25 3.07 3.38 3.26 0.75", "114 (In3Zn) 2.06 2.31 2.95 2.81 3.11 2.95 0.84", "115 (In2GaZn) 1.83 2.27 -2.87 -2.73 -3.01 -2.88 0.95", "116 (InGaZn) 1.89 2.09 4.54 4.20 4.74 4.54 0.74", "117 (In3) 2.11 2.21 4.42 4.15 4.64 4.41 0.42", "118 (In2Ga2) 1.95 2.28 1.95 1.93 1.91 1.96 0.12", "119 (In3Zn) 2.10 2.15 2.28 2.19 2.38 2.27 0.57", "120 (In3) 2.06 2.13 4.07 3.73 4.33 4.06 0.18", "121 (InZn3) 1.93 2.16 2.84 2.76 2.94 2.82 0.46", "122 (In2Zn2) 1.89 2.17 2.46 2.27 2.61 2.44 0.67", "123 (In2Ga) 1.85 2.12 3.84 3.50 4.08 3.84 0.41", "124 (In4) 2.11 2.21 -1.53 -1.43 -1.61 -1.53 0.70", "125 (In2Zn2) 1.93 2.37 -1.54 -1.44 -1.59 -1.53 0.46", "126 (InGaZn2) 1.84 2.31 3.65 3.42 3.80 3.65 0.58", "127 (In2Zn) 1.98 2.09 6.16 5.73 6.41 6.14 0.19", "128 (In3Ga) 1.93 2.30 -1.62 -1.49 1.73 1.62 1.00", "129 (In3Zn) 1.98 2.48 3.10 2.91 3.27 3.10 0.57", "130 (In3) 2.13 2.21 3.47 3.23 3.70 3.45 0.65", "131 (In3Zn) 1.91 2.22 -2.33 -2.18 -2.42 -2.32 0.63", "132 (Ga2Zn) 1.93 2.02 3.66 3.46 3.78 3.67 0.81", "133 (In4) 2.16 2.19 -0.78 -0.76 -0.81 -0.76 0.61", "134 (In2Ga2) 1.86 2.29 -2.44 -2.36 -2.50 -2.46 0.25", "135 (In3Ga) 1.85 2.34 -2.51 -2.40 -2.58 -2.51 0.76", "136 (In2Ga) 1.83 2.21 4.92 4.62 5.11 4.93 0.41", "137 (In2Zn) 1.93 2.08 5.05 4.64 5.30 5.04 0.16", "138 (In2Ga) 1.99 2.12 3.94 3.65 4.09 3.94 0.19", "139 (In2Ga) 1.80 2.23 4.61 4.25 4.88 4.63 0.86", "140 (InGa2) 1.85 2.13 5.34 4.92 5.58 5.36 0.45", "141 (In3) 2.05 2.11 5.01 4.61 5.25 4.99 0.36", "142 (In2Ga) 1.88 2.13 4.54 4.16 4.81 4.54 0.18", "143 (In3) 2.04 2.15 5.31 4.99 5.49 5.29 0.72", "144 (In2Ga2) 1.86 2.33 -2.34 -2.23 -2.44 -2.34 0.66", "145 (In3Zn) 1.95 2.25 -1.86 -1.77 -1.96 -1.86 0.40", "146 (In4) 2.17 2.33 2.42 2.33 2.51 2.41 0.41", "147 (In3Ga) 2.06 2.38 1.91 1.81 2.02 1.90 0.82", "148 (GaZn3) 1.83 2.19 -1.36 -1.28 -1.48 -1.37 0.43", "149 (In3Zn) 2.11 2.19 1.82 1.71 -1.92 1.82 0.98", "150 (In4) 2.11 2.32 2.61 2.45 2.71 2.58 0.73", "151 (In4) 2.07 2.20 -1.01 0.89 -1.13 -0.99 0.94", "152 (InGa2Zn) 1.83 2.39 -3.74 -3.60 -3.85 -3.74 0.52", "153 (In4) 2.06 2.47 3.56 3.28 3.79 3.55 0.55", "154 (In3Ga) 1.94 2.25 1.64 1.56 1.73 1.64 0.35", "155 (In3) 2.05 2.08 6.51 6.04 6.79 6.50 0.19", "156 (In2Ga) 1.95 2.21 -3.45 -3.26 -3.61 -3.45 0.91", "157 (In3Zn) 1.97 2.33 -3.43 -3.26 -3.62 -3.41 0.63", "158 (InGaZn) 1.79 2.06 3.86 3.62 4.01 3.86 0.66", "159 (In2GaZn) 1.90 2.27 -2.56 -2.45 2.65 -2.57 0.94", "160 (In3Ga) 1.85 2.54 -2.19 -2.07 -2.30 -2.18 0.67", "161 (In3Ga) 1.91 2.21 1.65 1.59 1.68 1.66 0.17", "162 (Ga2Zn) 1.85 1.99 5.47 5.02 5.70 5.48 0.38", "163 (In2GaZn) 1.88 2.33 3.87 3.69 4.01 3.87 0.14", "164 (In2Zn) 1.94 2.07 1.74 1.61 1.88 1.75 0.39", "165 (In3) 2.07 2.10 5.46 5.07 5.73 5.44 0.17", "166 (In3) 2.06 2.18 5.74 5.32 6.08 5.73 0.50", "167 (In3Ga) 2.09 2.30 3.49 3.29 3.69 3.48 0.96", "168 (In4) 2.06 2.24 2.08 1.94 2.15 2.05 0.88", "169 (In2Ga) 1.89 2.13 5.74 5.37 5.94 5.74 0.11", "170 (In3Ga) 2.18 2.21 3.02 2.75 3.24 3.02 0.25", "171 (In2GaZn) 2.05 2.17 -2.14 -1.94 -2.30 -2.13 0.68", "172 (In3) 2.07 2.16 2.43 2.22 2.66 2.42 0.59", "173 (In2Ga) 1.86 2.12 4.95 4.66 5.18 4.95 0.12"], "mean_size_of_C_Q_MHz": {"all": {"r²SCAN": 3.28, "LAK": 3.06, "HSE06": 3.44, "semicore r²SCAN": 3.28}, "the 44 with 3 metals": {"r²SCAN": 4.52, "LAK": 4.19, "HSE06": 4.75, "semicore r²SCAN": 4.52}, "the 58 with 4 metals": {"r²SCAN": 2.34, "LAK": 2.21, "HSE06": 2.45, "semicore r²SCAN": 2.33}}}, "run_times": ["r²SCAN ground state, with core levels and field gradients, in VASP (174 atoms): 475 s on 16 vCPUs (Intel Xeon).", "LAK ground state, with core levels and field gradients, in VASP (174 atoms): 956 s on 16 vCPUs (AMD EPYC).", "HSE06 ground state, with core levels and field gradients, in VASP (174 atoms): 4,578 s on 16 vCPUs (AMD EPYC).", "semicore r²SCAN ground state, with core levels and field gradients, in VASP (174 atoms): 3,049 s on 16 vCPUs (AMD EPYC)."]}